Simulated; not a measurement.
{"material": "amorphous SiO₂/largely crystalline HfO₂ with an oxide layer of 75% Ba and 25% V", "family": "dipole layers between amorphous silica and largely crystalline hafnia", "design": {"dopant": "V", "codopant": "Ba", "share": 75}, "added_cations_1e14_per_cm2": {"Ba": 5.44, "V": 1.81}, "method": "Learned potentials made this structure. NEP89 quenched the two films, and PET-MAD relaxed them, and then, with every mass set to 25 u, melted the middle of the stack at 5000 K, held it at 3200 K for 4.5 ps, cooled it to 1400 K in 9 ps and then to 100 K, and relaxed it. r²SCAN at 500 eV (PAW, Γ point, dipole correction) then relaxed it for up to 12 steps, towards 0.12 eV/Å. Atoms tagged 0 stayed where the potentials put them, and those tagged 2 moved as one body. The undoped stacks' and crystalline oxides' values were calculated beforehand in the DFT code, with the same PAW files. A threshold shift is the vacuum step of a blank, which is the same stack with a layer of HfO₂, less this stack's.", "check_against_measurements": "This method missed its check: for six elements, differences between mean shifts were 0.32 V off, where 0.25 was allowed and predicting no change gives 0.44. That supports a large change's direction, and not its size. The other quantities are unchecked. No measured shift was compared for Ba. No measured shift was compared for V.", "limits": "There is no silicon channel, gate metal or fixed charge, and the layer was put at the interface by hand. The potentials have no explicit long-range electrostatics. PET-MAD's energies favour large dipoles more than r²SCAN's do, so it probably exaggerates differences between layers. The slab's free faces can set its gap. The melt's height is fixed by an assumed volume for each oxide, which the added thickness mostly repeats.", "note": "This is one small glass. Its step scatters from glass to glass by 0.6 to 1.2 V, depending on the layer, so only the mean of many is a prediction. A state's shares are as the DFT code divides it among the atoms, and another division would give other shares.", "zero_of_the_shifts": "The blank only adds HfO₂ to HfO₂, which should shift nothing, yet its vacuum step lies 0.26 ± 0.05 V from that of the stack with no layer, for an unknown cause. So the zero of these shifts is unsure by about that much, and those from the blank were mostly more negative than the measured ones.", "threshold_shift_of_all_cells_V": {"mean": -1.229, "standard_error": 0.091, "cells": 128, "mean_from_the_stack_with_no_layer": -0.965}, "r2SCAN": {"vacuum_step_hafnia_less_silica_eV": -0.299, "slab_gap_eV": 2.719, "highest_filled_state_shares": {"O": 0.93, "Si": 0.03, "Hf": 0.0, "Ba": 0.04, "V": 0.0}, "lowest_empty_state_shares": {"O": 0.29, "Si": 0.0, "Hf": 0.04, "Ba": 0.0, "V": 0.66}, "threshold_shift_V": -0.651, "largest_force_left_eV_per_angstrom": 0.084, "dopants": {"Ba": {"effective_coordination_number": 5.76, "oxygen_bond_angstrom": 2.697, "share_of_its_oxygens_on_Si": 0.41, "share_of_its_oxygens_on_Hf": 0.56}, "V": {"effective_coordination_number": 3.87, "oxygen_bond_angstrom": 1.707, "share_of_its_oxygens_on_Si": 0.0, "share_of_its_oxygens_on_Hf": 0.75}}, "Si_O_Si_bridges": 45, "oxygens_on_one_Si": 6, "O_O_bonds": 0}, "structure_from_the_learned_potentials": {"cell_angstrom": [10.5, 10.5, 30.0], "elements": "O O O O Si O O Si O O O Si O O Si O O Si O O O O O O O O O O Si O Si O Si O O Si O Si O O O O Si O Si O O Si O O Si Si Si O O Si O O O O O Si Si O Si Si O Si Si Si O O O O O O O O O O Hf Hf Hf Hf Hf O Hf O O Hf Hf O O O O O O O O Hf O O O Hf Hf O Hf O O Hf Hf O Hf O O Hf O O O O O O Hf O O Hf Hf Hf O O Hf Hf Hf O Hf O O O O O O O O O O Ba O Ba V Ba O O Ba O O Ba O Ba O O O O V", "tags": "0100001010110000100011001011011001110111011010101010100011111110001101102121212122212111221212222211221212211112222121111221121121112222111112211111111111111111111", "positions_angstrom": [[1.927, 1.31, 7.756], [7.99, 9.417, 12.822], [3.949, 4.829, 5.984], [0.362, 1.265, 5.635], [1.901, 1.433, 6.123], [4.692, 8.739, 5.5], [4.933, 7.241, 14.572], [2.369, 4.428, 6.114], [1.584, 1.638, 12.38], [0.579, 6.617, 7.558], [0.406, 7.339, 12.324], [3.931, 7.084, 13.398], [9.398, 4.539, 7.335], [5.057, 4.369, 8.185], [8.849, 8.543, 6.18], [2.846, 0.21, 5.608], [1.512, 9.554, 11.988], [0.757, 1.27, 8.872], [10.086, 7.746, 5.459], [2.122, 8.178, 5.979], [9.136, 0.762, 11.344], [0.552, 8.118, 15.006], [7.41, 8.107, 5.547], [7.438, 3.297, 8.561], [5.289, 2.628, 10.206], [5.612, 6.641, 6.794], [4.845, 8.103, 9.863], [2.338, 7.615, 10.461], [5.364, 5.053, 6.754], [8.797, 3.943, 10.491], [9.67, 4.692, 13.159], [6.166, 9.104, 7.618], [8.04, 3.655, 7.084], [0.33, 4.207, 12.055], [0.356, 5.154, 9.67], [8.849, 8.13, 9.405], [9.86, 1.13, 8.067], [2.077, 0.496, 11.415], [3.725, 0.787, 11.306], [0.612, 2.638, 9.778], [2.357, 2.89, 5.561], [7.862, 9.22, 10.085], [8.008, 5.34, 10.825], [6.804, 4.389, 6.273], [10.387, 3.847, 10.523], [1.598, 4.3, 7.57], [3.947, 8.507, 12.449], [5.981, 8.136, 6.311], [6.39, 0.489, 11.527], [1.528, 5.65, 5.36], [5.19, 1.027, 10.604], [9.491, 1.085, 6.48], [6.082, 3.776, 9.333], [8.904, 10.156, 6.028], [3.611, 9.394, 7.806], [0.962, 7.053, 6.041], [6.477, 4.926, 10.432], [10.361, 8.398, 9.981], [8.386, 6.628, 9.912], [1.451, 0.28, 9.921], [8.45, 5.512, 12.397], [7.94, 10.237, 11.424], [3.848, 7.638, 11.042], [8.875, 8.168, 7.754], [4.966, 9.235, 8.697], [0.256, 5.11, 8.073], [4.166, 6.244, 11.9], [0.844, 7.049, 13.874], [3.306, 9.262, 6.207], [0.981, 8.252, 11.121], [5.21, 0.217, 9.244], [8.444, 2.309, 6.26], [2.498, 6.609, 24.578], [2.446, 0.075, 20.99], [2.494, 1.36, 24.581], [7.057, 1.709, 14.695], [5.995, 9.05, 24.637], [6.038, 5.53, 20.926], [4.242, 1.4, 22.627], [2.809, 2.428, 20.161], [9.496, 5.238, 23.107], [4.246, 2.653, 24.211], [0.747, 7.902, 24.209], [8.665, 3.026, 15.91], [7.744, 7.902, 24.208], [7.596, 0.15, 18.975], [0.779, 6.989, 20.414], [9.5, 0.459, 20.87], [7.745, 1.402, 22.626], [0.746, 2.652, 24.21], [0.939, 1.383, 20.541], [2.496, 9.05, 24.64], [5.983, 0.253, 21.114], [0.747, 4.124, 22.821], [0.742, 1.401, 22.625], [2.496, 3.801, 24.638], [9.494, 6.606, 24.579], [7.743, 6.652, 22.624], [4.553, 10.341, 18.782], [4.23, 0.988, 20.43], [5.994, 6.609, 24.579], [9.496, 3.798, 24.632], [6.161, 9.799, 16.764], [2.498, 10.488, 23.112], [7.53, 1.452, 20.493], [5.995, 1.36, 24.581], [5.995, 5.238, 23.108], [1.77, 2.914, 17.606], [9.512, 5.57, 20.972], [6.027, 8.847, 18.63], [2.19, 4.177, 19.335], [7.745, 9.375, 22.821], [5.996, 10.489, 23.111], [9.496, 9.046, 24.632], [5.996, 3.8, 24.636], [9.402, 9.468, 19.294], [4.243, 6.65, 22.622], [0.383, 3.194, 20.034], [5.999, 8.038, 20.515], [4.964, 2.347, 16.356], [9.482, 8.16, 20.79], [4.245, 4.123, 22.822], [4.245, 7.9, 24.209], [8.005, 5.795, 18.868], [8.098, 3.2, 19.95], [7.746, 2.653, 24.21], [6.003, 1.111, 17.585], [7.699, 6.856, 20.537], [4.246, 9.373, 22.822], [2.582, 7.791, 20.114], [9.441, 4.42, 19.231], [4.272, 6.648, 20.328], [9.497, 10.488, 23.109], [0.749, 9.374, 22.822], [2.496, 5.238, 23.109], [7.745, 4.125, 22.82], [0.277, 8.24, 18.549], [5.673, 2.116, 19.411], [3.84, 5.134, 18.977], [0.74, 5.604, 18.896], [9.429, 4.333, 17.137], [9.496, 1.356, 24.582], [0.745, 6.649, 22.624], [2.366, 5.394, 21.014], [10.194, 1.629, 16.09], [5.912, 9.685, 14.119], [2.115, 0.454, 16.437], [2.601, 8.53, 17.44], [1.044, 1.443, 17.174], [6.032, 4.456, 18.133], [9.232, 3.41, 13.982], [7.587, 2.206, 17.331], [3.112, 3.684, 12.027], [4.897, 3.214, 13.653], [2.428, 6.579, 13.827], [9.276, 6.9, 16.633], [6.88, 4.218, 15.511], [10.125, 0.355, 13.641], [7.96, 8.215, 18.6], [4.795, 7.384, 18.346], [0.456, 0.559, 18.67], [10.415, 5.715, 14.206], [5.887, 2.912, 14.953]]}, "structure_after_r2SCAN": {"cell_angstrom": [10.5, 10.5, 30.0], "elements": "O O O O Si O O Si O O O Si O O Si O O Si O O O O O O O O O O Si O Si O Si O O Si O Si O O O O Si O Si O O Si O O Si Si Si O O Si O O O O O Si Si O Si Si O Si Si Si O O O O O O O O O O Hf Hf Hf Hf Hf O Hf O O Hf Hf O O O O O O O O Hf O O O Hf Hf O Hf O O Hf Hf O Hf O O Hf O O O O O O Hf O O Hf Hf Hf O O Hf Hf Hf O Hf O O O O O O O O O O Ba O Ba V Ba O O Ba O O Ba O Ba O O O O V", "tags": "0100001010110000100011001011011001110111011010101010100011111110001101102121212122212111221212222211221212211112222121111221121121112222111112211111111111111111111", "positions_angstrom": [[1.927, 1.31, 7.756], [8.055, 9.47, 12.76], [3.949, 4.829, 5.984], [0.362, 1.265, 5.635], [1.901, 1.433, 6.123], [4.692, 8.739, 5.5], [5.025, 7.088, 14.44], [2.369, 4.428, 6.114], [1.579, 1.658, 12.319], [0.579, 6.617, 7.558], [0.431, 7.33, 12.389], [3.943, 6.974, 13.343], [9.398, 4.539, 7.335], [5.057, 4.369, 8.185], [8.849, 8.543, 6.18], [2.846, 0.21, 5.608], [1.478, 9.569, 11.997], [0.757, 1.27, 8.872], [10.086, 7.746, 5.459], [2.122, 8.178, 5.979], [9.079, 0.861, 11.233], [0.647, 7.97, 15.115], [7.41, 8.107, 5.547], [7.438, 3.297, 8.561], [5.277, 2.617, 10.177], [5.612, 6.641, 6.794], [4.819, 8.111, 9.861], [2.295, 7.627, 10.453], [5.364, 5.053, 6.754], [8.756, 3.964, 10.459], [9.599, 4.674, 13.161], [6.166, 9.104, 7.618], [8.04, 3.655, 7.084], [0.246, 4.156, 12.055], [0.343, 5.145, 9.672], [8.83, 8.138, 9.407], [9.86, 1.13, 8.067], [2.071, 0.482, 11.398], [3.712, 0.735, 11.267], [0.6, 2.646, 9.763], [2.357, 2.89, 5.561], [7.843, 9.248, 10.045], [7.974, 5.359, 10.812], [6.804, 4.389, 6.273], [10.336, 3.836, 10.512], [1.598, 4.3, 7.57], [3.897, 8.443, 12.455], [5.981, 8.136, 6.311], [6.371, 0.477, 11.508], [1.528, 5.65, 5.36], [5.174, 1.022, 10.593], [9.491, 1.085, 6.48], [6.079, 3.769, 9.331], [8.904, 10.156, 6.028], [3.611, 9.394, 7.806], [0.962, 7.053, 6.041], [6.447, 4.93, 10.421], [10.322, 8.378, 10.034], [8.339, 6.638, 9.881], [1.439, 0.265, 9.906], [8.422, 5.539, 12.373], [7.935, 10.283, 11.369], [3.806, 7.628, 11.021], [8.875, 8.168, 7.754], [4.966, 9.235, 8.697], [0.256, 5.11, 8.073], [4.149, 6.207, 11.805], [0.879, 6.955, 13.922], [3.306, 9.262, 6.207], [0.953, 8.245, 11.168], [5.215, 0.222, 9.223], [8.444, 2.309, 6.26], [1.984, 6.658, 24.492], [1.944, 0.115, 20.895], [1.98, 1.409, 24.495], [6.833, 1.661, 14.527], [5.481, 9.098, 24.55], [5.539, 5.57, 20.843], [3.729, 1.448, 22.54], [2.296, 2.46, 20.066], [8.982, 5.287, 23.02], [3.732, 2.702, 24.125], [0.233, 7.95, 24.122], [8.266, 2.997, 15.835], [7.23, 7.951, 24.122], [7.086, 0.164, 18.881], [0.293, 7.022, 20.339], [8.986, 0.501, 20.77], [7.231, 1.451, 22.54], [0.232, 2.7, 24.123], [0.444, 1.424, 20.471], [1.982, 9.099, 24.554], [5.469, 0.309, 21.022], [0.233, 4.172, 22.734], [0.228, 1.45, 22.538], [1.982, 3.85, 24.552], [8.98, 6.655, 24.492], [7.229, 6.7, 22.538], [4.08, 10.333, 18.689], [3.726, 1.023, 20.324], [5.48, 6.657, 24.492], [8.982, 3.846, 24.546], [5.68, 9.819, 16.644], [1.984, 10.537, 23.026], [7.026, 1.466, 20.407], [5.481, 1.408, 24.495], [5.482, 5.287, 23.021], [1.277, 2.979, 17.506], [9.007, 5.598, 20.885], [5.579, 8.847, 18.494], [1.69, 4.218, 19.261], [7.231, 9.424, 22.734], [5.482, 10.537, 23.025], [8.982, 9.095, 24.546], [5.482, 3.849, 24.549], [8.898, 9.489, 19.226], [3.73, 6.698, 22.535], [-0.116, 3.234, 19.968], [5.529, 8.077, 20.39], [4.574, 2.275, 16.087], [8.953, 8.198, 20.72], [3.731, 4.172, 22.735], [3.731, 7.949, 24.122], [7.509, 5.806, 18.774], [7.553, 3.217, 19.846], [7.232, 2.702, 24.123], [5.506, 1.127, 17.487], [7.203, 6.869, 20.448], [3.732, 9.422, 22.736], [2.11, 7.805, 20.05], [8.923, 4.418, 19.184], [3.806, 6.665, 20.228], [8.983, 10.537, 23.023], [0.236, 9.423, 22.736], [1.982, 5.286, 23.022], [7.231, 4.173, 22.733], [-0.167, 8.297, 18.542], [5.139, 2.152, 19.267], [3.369, 5.124, 18.91], [0.223, 5.653, 18.789], [8.976, 4.29, 17.093], [8.982, 1.405, 24.495], [0.231, 6.698, 22.538], [1.834, 5.424, 20.92], [9.74, 1.568, 16.038], [5.9, 9.589, 14.037], [1.699, 0.526, 16.357], [2.155, 8.636, 17.44], [0.603, 1.475, 17.114], [5.538, 4.531, 17.912], [9.066, 3.416, 13.96], [7.098, 2.216, 17.199], [2.995, 3.74, 11.801], [4.718, 3.074, 13.363], [2.452, 6.446, 13.788], [9.147, 6.829, 16.68], [6.52, 4.159, 15.302], [10.07, 0.556, 13.566], [7.521, 8.229, 18.454], [4.343, 7.369, 18.235], [0.009, 0.598, 18.589], [10.4, 5.649, 14.2], [5.597, 2.811, 14.747]]}, "run_times": ["melt and quench of 2 cells with the learned potential PET-MAD, 64 runs (163 atoms): 2,195 to 5,053 s each on 4 vCPUs (AMD EPYC, Intel Xeon).", "r²SCAN relaxation, 128 runs (163 atoms): 127 to 901 s each on 16 vCPUs (AMD EPYC, Intel Xeon).", "HSE06 single point, 4 runs (163 atoms): 440 to 866 s each on 16 vCPUs (AMD EPYC, Intel Xeon)."]}